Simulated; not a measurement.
{"formula": "Ba2CuTeO6", "space_group": "P-1", "property": "the band gap in LAK, TASK, mTASK or HLE17, semilocal stand-ins for a hybrid", "method": {"name": "a meta-GGA made for gaps, starting from the crystal as relaxed in r²SCAN", "program": "VASP 6.6.1", "settings": {"functional": "LAK"}, "run_in": "LAK", "in_general": "Each meta-GGA is self-consistent on the ground state's structure and magnetic order, without spin–orbit coupling. Against measured gaps, our mean signed errors for s–p semiconductors and for insulators over 4.5 eV were: TASK +0.1 and −0.5 eV, mTASK +0.4 and +0.5, LAK −0.2 and −2.4, HLE17 −0.3 and −1.7, and r²SCAN −0.6 and −2.5. All were low for oxides with empty d shells, and TASK averaged −0.7 in oxides and fluorides. VASP gives the levels, and our own scripts find the band edges. Any check in GPAW calls Libxc through a wrapper of our own for LAK and HLE17, and makes some of its PAW files afresh."}, "values": {"band_gap_in_LAK_in_eV": 1.53, "excess_of_the_least_direct_gap_over_the_band_gap_in_LAK_in_eV": 0.05}, "structure": {"cell": {"a": 5.722, "b": 5.878, "c": 10.138, "alpha": 74.19, "beta": 88.72, "gamma": 61.06}, "sites": [["Ba", "2i", 0.1278, 0.7388, 0.3772], ["Ba", "2i", 0.2929, 0.4345, 0.8517], ["Cu", "2i", 0.3962, 0.1837, 0.2152], ["Te", "1a", 0, 0, 0], ["Te", "1f", 0.5, 0, 0.5], ["O", "2i", 0.1547, 0.6386, 0.1251], ["O", "2i", 0.1622, 0.0957, 0.1268], ["O", "2i", 0.1665, 0.1998, 0.3757], ["O", "2i", 0.328, 0.8826, 0.9105], ["O", "2i", 0.3709, 0.2756, 0.5931], ["O", "2i", 0.3798, 0.7963, 0.6418]], "relaxed_in": "r²SCAN", "starting_structure": "a calculated one from the Open Quantum Materials Database"}, "notes_on_the_results": {"notes": ["Band gap in LAK, by VASP, on the structure and in the magnetic order that r²SCAN gave: 1.53 eV, indirect. The least direct gap is 1.58 eV. That is in the zone of the magnetic cell, which is twice as large as the crystal's primitive cell and folds its bands.", "Band gap in r²SCAN itself, by our DFT code in the ground state: 1.19 eV, indirect.", "Moments within atomic spheres in LAK: Cu 0.69 μB (r²SCAN has 0.64)."]}, "run_times": {"this_calculation": ["VASP, LAK ground state and band-edge search, including its r²SCAN start (40 atoms, 16 k-points, spin-polarised): 4.0 h on 16 vCPUs (Intel Xeon)."]}}